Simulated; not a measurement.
{"series": "The ions of SiMe₂₋ₙ(NH2)ₙ, in the gas", "what_changes": "the number of Me ligands that NH2 replaces, n", "about": "These values are gathered from the members' own records, and the series may have further members that aren't given here. A pair of members is compared in the methods that have both. The methods disagree on it if two put it in opposite orders, each by more than any stated margin, and it's otherwise too close to tell if one is within that margin. Signs are counted likewise. A percentage is null where the mean size is within the margin. Agreement between methods doesn't show that they're right.", "quantities": [{"quantity": "the vertical ionisation energy, in eV", "methods_and_checks": ["Single points in PySCF, in a triple-zeta basis with diffuse functions (quadruple zeta for CCSD(T)), on ωB97X-D3(BJ) structures, with a shared spin–orbit shift and, unless the value is vertical, zero-point energy. A member may never have been made. The check that follows covers only the members that are marked as within it. On 58 measured vertical ionisation energies of main-group molecules (all closed-shell, and mostly halides, hydrides and organics), ωB97M-V is off by a mean of 0.14 eV (1.3%), which passes the limit of 3% that was set beforehand, as do its trends."], "members": [{"member": "SiMe2", "ωB97M-V": 8.19, "PBE0-D3(BJ)": 8.04, "r²SCAN-D4": 7.96, "B2GP-PLYP-D3(BJ)": 8.11, "CCSD(T)": 8.3}, {"member": "SiMe(NH2)", "ωB97M-V": 8.35, "PBE0-D3(BJ)": 8.2, "r²SCAN-D4": 8.1, "B2GP-PLYP-D3(BJ)": 8.26, "CCSD(T)": 8.41}, {"member": "Si(NH2)2", "ωB97M-V": 8.83, "PBE0-D3(BJ)": 8.66, "r²SCAN-D4": 8.53, "B2GP-PLYP-D3(BJ)": 8.71, "CCSD(T)": 8.84}], "agreement": {"margin": 0.05, "all methods": {"on_each_member's_sign": {"agree": 3, "disagree": 0}, "on_each_pair's_order": {"agree": 3, "disagree": 0}}, "PBE0-D3(BJ) against ωB97M-V": {"on_each_member's_sign": {"agree": 3, "disagree": 0}, "on_each_pair's_order": {"agree": 3, "disagree": 0}, "mean_difference": -0.157, "mean_absolute_difference_as_percent_of_the_mean_size": 1.9, "mean_absolute_difference_in_changes_between_members_as_percent_of_their_mean_size": 3.1}, "r²SCAN-D4 against ωB97M-V": {"on_each_member's_sign": {"agree": 3, "disagree": 0}, "on_each_pair's_order": {"agree": 3, "disagree": 0}, "mean_difference": -0.26, "mean_absolute_difference_as_percent_of_the_mean_size": 3.1, "mean_absolute_difference_in_changes_between_members_as_percent_of_their_mean_size": 10.9}, "B2GP-PLYP-D3(BJ) against ωB97M-V": {"on_each_member's_sign": {"agree": 3, "disagree": 0}, "on_each_pair's_order": {"agree": 3, "disagree": 0}, "mean_difference": -0.0967, "mean_absolute_difference_as_percent_of_the_mean_size": 1.1, "mean_absolute_difference_in_changes_between_members_as_percent_of_their_mean_size": 6.2}, "CCSD(T) against ωB97M-V": {"on_each_member's_sign": {"agree": 3, "disagree": 0}, "on_each_pair's_order": {"agree": 3, "disagree": 0}, "mean_difference": 0.06, "mean_absolute_difference_as_percent_of_the_mean_size": 0.7, "mean_absolute_difference_in_changes_between_members_as_percent_of_their_mean_size": 15.6}}}, {"quantity": "the adiabatic ionisation energy, in eV", "methods_and_checks": ["Single points in PySCF, in a triple-zeta basis with diffuse functions (quadruple zeta for CCSD(T)), on ωB97X-D3(BJ) structures, with a shared spin–orbit shift and, unless the value is vertical, zero-point energy. A member may never have been made. Each ion has the lowest form that any start reached. Other isomers weren't searched for, and may lie lower. The check that follows covers only the members that are marked as within it. On 34 measured adiabatic ionisation energies of main-group molecules (mostly small hydrides, halides and alkyls, and none of Ga, In, Sn or Zn), ωB97M-V is off by a mean of 0.16 eV (1.6%), which passes the limit of 3% that was set beforehand, as do its trends."], "members": [{"member": "SiMe2", "ωB97M-V": 7.74, "PBE0-D3(BJ)": 7.56, "r²SCAN-D4": 7.48, "B2GP-PLYP-D3(BJ)": 7.64, "CCSD(T)": 7.85}, {"member": "SiMe(NH2)", "ωB97M-V": 7.93, "PBE0-D3(BJ)": 7.75, "r²SCAN-D4": 7.65, "B2GP-PLYP-D3(BJ)": 7.81, "CCSD(T)": 7.97}, {"member": "Si(NH2)2", "ωB97M-V": 8.28, "PBE0-D3(BJ)": 8.08, "r²SCAN-D4": 7.97, "B2GP-PLYP-D3(BJ)": 8.13, "CCSD(T)": 8.28}], "agreement": {"margin": 0.05, "all methods": {"on_each_member's_sign": {"agree": 3, "disagree": 0}, "on_each_pair's_order": {"agree": 3, "disagree": 0}}, "PBE0-D3(BJ) against ωB97M-V": {"on_each_member's_sign": {"agree": 3, "disagree": 0}, "on_each_pair's_order": {"agree": 3, "disagree": 0}, "mean_difference": -0.187, "mean_absolute_difference_as_percent_of_the_mean_size": 2.3, "mean_absolute_difference_in_changes_between_members_as_percent_of_their_mean_size": 3.7}, "r²SCAN-D4 against ωB97M-V": {"on_each_member's_sign": {"agree": 3, "disagree": 0}, "on_each_pair's_order": {"agree": 3, "disagree": 0}, "mean_difference": -0.283, "mean_absolute_difference_as_percent_of_the_mean_size": 3.5, "mean_absolute_difference_in_changes_between_members_as_percent_of_their_mean_size": 9.3}, "B2GP-PLYP-D3(BJ) against ωB97M-V": {"on_each_member's_sign": {"agree": 3, "disagree": 0}, "on_each_pair's_order": {"agree": 3, "disagree": 0}, "mean_difference": -0.123, "mean_absolute_difference_as_percent_of_the_mean_size": 1.5, "mean_absolute_difference_in_changes_between_members_as_percent_of_their_mean_size": 9.3}, "CCSD(T) against ωB97M-V": {"on_each_member's_sign": {"agree": 3, "disagree": 0}, "on_each_pair's_order": {"agree": 3, "disagree": 0}, "mean_difference": 0.05, "mean_absolute_difference_as_percent_of_the_mean_size": 0.6, "mean_absolute_difference_in_changes_between_members_as_percent_of_their_mean_size": 20.4}}}, {"quantity": "the peak of the total cross section for ionisation by electrons, in Å²", "methods_and_checks": ["The binary-encounter-Bethe (BEB) model, on PySCF's Hartree–Fock orbitals with its threshold moved to DFT's ionisation energy, or on G₀W₀'s levels from ωB97X-D3(BJ). Both have core potentials beyond Ne. On 13 measured peak cross sections of main-group molecules (etchants, CO2 and halides of Si, Ga, Ge and Sn), BEB on Hartree–Fock's levels is off by a mean of 1.54 Å² (20.6%), and it misses the limits that were set beforehand (20% in values, 50% in their differences, and 85% of those with the right sign). On those 13, BEB on G₀W₀'s levels is off by 22.7%, and misses the limits too. On 7 more (alcohols, oxides of nitrogen and C2H2), which are too few to judge, the two are off by 12.5% and 20.6%, or 16.1% and 19.5% with a rough value for SiMe4."], "members": [{"member": "SiMe2", "BEB on Hartree–Fock's levels": 9.86, "BEB on G₀W₀'s levels": 10.6}, {"member": "SiMe(NH2)", "BEB on Hartree–Fock's levels": 9.17, "BEB on G₀W₀'s levels": 9.9}, {"member": "Si(NH2)2", "BEB on Hartree–Fock's levels": 8.48, "BEB on G₀W₀'s levels": 9.29}], "agreement": {"BEB on G₀W₀'s levels against BEB on Hartree–Fock's levels": {"on_each_member's_sign": {"agree": 3, "disagree": 0}, "on_each_pair's_order": {"agree": 3, "disagree": 0}, "mean_difference": 0.76, "mean_absolute_difference_as_percent_of_the_mean_size": 8.3, "mean_absolute_difference_in_changes_between_members_as_percent_of_their_mean_size": 5.8}}}, {"quantity": "the mean static electronic polarisability, in Å³", "methods_and_checks": ["ωB97M-V without its VV10 term, in PySCF, with all electrons in x2c-TZVPPall and diffuse functions. The polarisability is the electronic part alone, from the dipole in small static fields. The check that follows covers only the members that are marked as within it. On 16 measured polarisabilities (of hydrides, halides, three metallocenes and OsO4), ωB97M-V is off by a mean of 0.31 Å³ (3.6%), which passes the limit of 6% that was set beforehand, as do its trends."], "members": [{"member": "SiMe2", "ωB97M-V": 9.21}, {"member": "SiMe(NH2)", "ωB97M-V": 8.5}, {"member": "Si(NH2)2", "ωB97M-V": 7.67}]}]}